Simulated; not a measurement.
{"formula": "Ag2MoCl6", "space_group": "P-1", "property": "Bader charges", "method": {"name": "r²SCAN+U+rVV10 (U = 2.7 eV on Mo), with Bader's analysis of the density", "program": "our DFT code", "known_error": "In our tests on over 100 crystals, our DFT code's and VASP's mean charges of an element differed by 0.01 e in the median, and by about 0.3 e at most, in perchlorates, where our DFT code's match a calculation with all the electrons."}, "notes": ["A Bader charge is not an oxidation state: in a salt it's usually smaller, and in an alloy it also counts how the atoms share the space.", "Our own script averages the atoms' charges, and gives any maximum of the density on a bond between two like atoms of a non-metal or metalloid to those atoms.", "The remaining notes are on the crystal's structure and ground state.", "r²SCAN+U+rVV10 can choose the wrong magnetic order, or give one to a crystal that really has none.", "With a U, an order of the d orbitals can distort a crystal far more than it really does."], "caution": "The crystal's structure or ground state is in some doubt; see the notes after the results.", "values": {"mean_charges_e": {"Ag": 0.65, "Mo": 1.98, "Cl": -0.55}, "mean_basin_volumes_Å3": {"Ag": 20.7, "Mo": 12.3, "Cl": 25.6}}, "structure": {"cell": {"a": 6.443, "b": 6.471, "c": 6.528, "alpha": 64.32, "beta": 64.7, "gamma": 61.52}, "sites": [["Ag", "2i", 0.2751, 0.2326, 0.2888], ["Mo", "1a", 0, 0, 0], ["Cl", "2i", 0.1018, 0.7683, 0.7472], ["Cl", "2i", 0.2764, 0.6588, 0.211], ["Cl", "2i", 0.3323, 0.152, 0.7316]], "relaxed_in": "r²SCAN+U+rVV10 (U = 2.7 eV on Mo)", "starting_structure": "a calculated one, made by putting other elements into a structure from the Materials Project or the Crystallography Open Database and relaxing it with the learned potential PET-OMat"}, "ground_state": {"method": "r²SCAN+U+rVV10", "program": "our DFT code", "energy_above_hull_meV_per_atom": 31, "magnetic_order": "ferromagnetic"}, "notes_on_the_results": {"notes": ["The remaining notes are on the crystal's structure and ground state.", "The crystal's relaxation began in space group R-3 with 9 atoms in the primitive cell, and didn't keep that symmetry.", "Started from a learned potential's guess instead, DFT relaxes the crystal into another form, with space group R-3 and 23.24 Å³ per atom, which is 6 meV per atom lower, and which the energy above the hull doesn't count.", "The gap depends on the magnetic order: on the k-points of the final runs in r²SCAN+U+rVV10, an order with opposed spins at +1.7 meV per Mo has a gap about 0.3 eV wider than the given order's.", "The gap in r²SCAN+U+rVV10 may be too narrow, but a U on Mo or W can also open a gap in a crystal that is really a metal."]}, "run_times": {"this_property": ["Our DFT code, r²SCAN+U+rVV10 single point with Bader charges (18 atoms, 108 k-points, spin-polarised): 1.7 min on 16 vCPUs (Intel Xeon)."]}}